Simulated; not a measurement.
{"formula": "BaCdP2O7", "space_group": "P-1", "property": "orbital make-up of the electronic states", "method": {"name": "r²SCAN, with Löwdin's projections of the states", "program": "our DFT code", "known_error": "In our tests on 61 crystals, our DFT code and VASP agreed within 0.05 eV on a centre and 1 point on a share nine times in ten, but another choice of orbitals often changes a share by 10 to 60% of itself, and typically moves a centre by 0.1 eV, or by 0.3 for an early metal's d and 0.7 for a metal's p."}, "notes": ["Our DFT code projects the states on free atoms' orbitals, made orthogonal by Löwdin's method, and our own script averages over energy, so counts and shares are approximate.", "A shell's centre is the mean energy of the middle 80% of its filled states, over all its element's atoms, and its marks are the means around their 10% and 90% points. Its count includes its share of the bonds, so a formally empty shell has one too.", "What a shell has below the lowest energy that is counted, as in the 2s bands of N, O and F, is left out, so its count can be short.", "In our tests against measurement (in arXiv:1505.05245 and arXiv:2007.11150), r²SCAN put the d states of Zn and Cd 1.6 to 3.2 eV too high.", "Energies are from the valence-band top, and states are counted down to −12 eV, or −17 for Ba 5p and Cd 4d. A shell may have gaps between its marks, so its centre is a mean and needn't be a level. Weight in a distant band can pull a mark far out, and the centre too.", "The shares of the highest filled and the lowest empty state are means over any states that are degenerate with them. Those within 0.3 eV can differ, since a flatter band nearby can outweigh that state.", "The empty d shell of Ba is projected on for the shares, and not for the counts.", "The d shell of Ba is wide enough to take in part of the neighbours' states, so its weight in the filled states can be too high.", "These states are calculated without spin–orbit coupling, which would split Ba 5p.", "The remaining notes are on the crystal's structure and ground state.", "The gap in r²SCAN is typically 20 to 30% too narrow, by our tests."], "caution": "Some of these results are doubtful; see the notes after them.", "values": {"filled_shells": {"Ba 5p": {"electrons_per_atom": 6.0, "centre_eV": -9.96, "lower_mark_eV": -10.2, "upper_mark_eV": -8.4}, "Cd 4d": {"electrons_per_atom": 9.9, "centre_eV": -5.89, "lower_mark_eV": -6.8, "upper_mark_eV": -3.9}, "P 3p": {"electrons_per_atom": 1.1, "centre_eV": -4.99, "lower_mark_eV": -8.8, "upper_mark_eV": -2.2}, "O 2p": {"electrons_per_atom": 5.1, "centre_eV": -2.59, "lower_mark_eV": -6.5, "upper_mark_eV": -0.4}}, "shares_within_0.3_eV_of_the_valence_band_top_percent": {"O 2p": 95, "Cd 4d": 2, "the rest": 2}, "shares_within_0.3_eV_of_the_conduction_band_bottom_percent": {"O 2p": 6, "P 3p": 2, "Ba 5d": 1, "the rest": 91}, "shares_of_the_highest_filled_state_percent": {"O 2p": 96, "Cd 4d": 3, "the rest": 1}, "shares_of_the_lowest_empty_state_percent": {"O 2p": 4, "P 3p": 2, "the rest": 93}}, "structure": {"cell": {"a": 5.667, "b": 7.049, "c": 7.655, "alpha": 78.61, "beta": 89.62, "gamma": 86.54}, "sites": [["Ba", "2i", 0.2352, 0.2356, 0.4365], ["Cd", "2i", 0.2116, 0.3471, 0.9008], ["P", "2i", 0.2797, 0.8337, 0.9052], ["P", "2i", 0.2811, 0.7315, 0.2991], ["O", "2i", 0.0657, 0.6082, 0.3141], ["O", "2i", 0.0893, 0.689, 0.892], ["O", "2i", 0.2308, 0.0313, 0.7904], ["O", "2i", 0.2674, 0.8735, 0.1068], ["O", "2i", 0.2739, 0.8584, 0.4371], ["O", "2i", 0.4755, 0.26, 0.1183], ["O", "2i", 0.4913, 0.3972, 0.6906]], "relaxed_in": "r²SCAN", "starting_structure": "a measured one from the Crystallography Open Database"}, "ground_state": {"method": "r²SCAN", "program": "our DFT code", "energy_above_hull_meV_per_atom": 0, "magnetic_order": "none"}, "notes_on_the_results": {"notes": ["The highest energy at which Ba 5p holds most of the states is −9.81 eV, and the next band begins 0.20 eV above that.", "The rest of the states lies in shells that aren't named, such as most elements' outer s, or in no orbital, as between the atoms. At the conduction-band bottom it is so large that the named shells are a poor description. Most metals' empty p shells aren't projected on, so their neighbours' counts and shares take in part of that weight."]}, "run_times": {"this_property": ["Our DFT code, r²SCAN single point with density of states, 2 runs (22 atoms, 80 k-points, 640-point k-mesh for the density of states): 66 to 73 s each on 16 vCPUs (AMD EPYC).", "Of these, the runs added for the analysis of the shells (methods run: r²SCAN) used 19 vCPU-minutes.", "Of these, the runs added for the analysis of the band edges (methods run: r²SCAN) used 18 vCPU-minutes.", "A calculation may also rest on runs that weren't added for it."]}}